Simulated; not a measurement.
{"formula": "Na4Sc3VSe8", "space_group": "R-3m", "property": "refractive index and optical absorption", "method": {"name": "r²SCAN by independent particles, moved to HSE06's gap, without excitons, local fields, phonons or spin–orbit coupling", "program": "dft", "known_error": "We have no test on magnets, and in our tests on 54 other crystals with direct gaps over 1.2 eV, it missed the refractive index measured below the gap by 3% on average."}, "notes": ["HSE06 can open a false gap in a magnetic chalcogenide, pnictide or intermetallic compound of V, Cr, Fe, Co or Ni that is really a metal, or make a real gap far too wide: in one of our tests three times the measured one.", "The onsets share the error of HSE06's gap. In our tests on 44 magnetic insulators of 3d metals, HSE06 missed the measured gap, mostly an edge of absorption, by 0.7 eV on average, and was usually too wide.", "The remaining notes are on the crystal's structure and ground state.", "r²SCAN can choose the wrong magnetic order, or give one to a crystal that really has none."], "caution": "Some of these results are doubtful; see the notes after them.", "structure": {"cell": {"a": 7.768, "c": 20.652}, "sites": [["Na", "3a", 0, 0, 0], ["Na", "9e", 0.5, 0, 0], ["Sc", "9d", 0.5, 0, 0.5], ["V", "3b", 0, 0, 0.5], ["Se", "6c", 0, 0, 0.2403], ["Se", "18h", 0.1622, 0.8378, 0.5719]], "relaxed_in": "r²SCAN", "starting_structure": "a calculated one from the Alexandria database"}, "values": {"refractive_index_at_long_wavelengths": 2.53, "electronic_permittivity": 6.4, "refractive_index_at_589_nm": 2.68, "refractive_index_at_589_nm_by_polarisation": {"across c": 2.77, "along c": 2.49}, "birefringence_at_long_wavelengths": 0.268, "birefringence_at_589_nm": 0.288, "abbe_number": null, "onset_of_direct_absorption_at_1_per_μm_eV": 1.53, "onset_above_band_gap_eV": 0.02, "onset_of_direct_absorption_at_10_per_μm_eV": 3.05, "direct_absorption_at_589_nm_per_μm": 1.6, "efficiency_of_an_ideal_solar_cell_0.5_μm_thick_by_direct_absorption_percent": 28.7}, "ground_state": {"method": "r²SCAN", "program": "dft", "energy_above_hull_meV_per_atom": 11, "magnetic_order": "antiferromagnetic"}, "notes_on_the_results": {"notes": ["Every transition is moved up by 0.90 eV, which makes the least direct gap 1.51 eV, as in HSE06. That is also its band gap. The calculated cell, of 32 atoms, is nearly 8 copies of a smaller one, whose bands it folds together, so the least direct gap here may be an indirect gap of that smaller cell.", "The transition across r²SCAN's least direct gap is weak: its Kane energy 2|p|²/m is 0.15 eV, as a mean over polarisations (0.22 across c and 0.00 along c). That is summed over the 2 transitions within about 0.03 eV of the lowest. The first transition at that point whose mean Kane energy is 1 eV or more lies 1.42 eV higher.", "Some polarisation reaches 1 per μm at 1.51 eV, and at 2.61 eV all of them do, a spread of 1.11 eV. By axis, it is first reached at 1.52 eV across c and 1.83 eV along c.", "Up to 9 eV, the mean ε₂, smoothed by 0.1 eV, has peaks of 1.2 at 1.8 eV, 7.4 at 4.1 eV and 8.8 at 5.6 eV.", "Light of 589 nm lies above the direct gap, so the index there is the real part of a complex one, which we haven't tested and which can change fast with the wavelength. The mean index rises by 0.3646 from 656 to 486 nm, for an Abbe number of 4.6, which doesn't count, since the crystal absorbs at or near those wavelengths.", "Sunlight (AM1.5G) offers 28.8 mA/cm² above the band gap of 1.51 eV, of which a film 500 nm thick on a mirror, with no reflection at its front, absorbs 25.8. With only the radiative loss of a perfect absorber with that gap, a film's efficiency would be 28.7%. That is as uncertain as the absorption near the edge.", "The shift exceeds the gap that it corrects, so the strength of the absorption near the edge is uncertain. Where that absorption is strong, the index is uncertain too, even at long wavelengths. In a magnet one shift for all transitions is crude, and those within an ion's own shell, which colour many such crystals, are missing.", "The order of its spins splits polarisations that the given structure makes alike, so the spread of the onsets is unsure, and the birefringence may owe something to that order.", "The remaining notes are on the crystal's structure and ground state.", "Without a U, the gap in r²SCAN of a compound with moments on an open d shell can be several times too narrow."]}, "run_times": {"this_property": ["HSE06 single point with band energies (32 atoms, 12 k-points, bands at 6 k-points, spin-polarised): 4.3 min on 32 vCPUs (Intel Xeon).", "r²SCAN single point with independent-particle optics (32 atoms, 60 k-points, 30-point k-mesh for the optics, 384 bands, k·p interpolation between the k-points, spin-polarised): 8.0 min on 16 vCPUs (Intel Xeon).", "r²SCAN single point with independent-particle optics (32 atoms, 60 k-points, 1 k-point for the optics, 86 empty bands, spin-polarised): 13 min on 16 vCPUs (AMD EPYC).", "Together these used 8.0 vCPU-hours."]}}